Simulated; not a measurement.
{"formula": "Mo12NiSi3", "space_group": "Pmmm", "property": "plasma frequency and Fermi velocity", "method": {"name": "r²SCAN", "program": "The DFT code and BoltzTraP2 26.3.1", "known_error": "In our tests on 28 metals, its plasma frequencies missed the measured ones by 13% in the median and were mostly too high, most of all in the magnets Fe and FeSn, at 1.7 and 2.6 times the measured."}, "notes": ["BoltzTraP2 interpolated the bands from 1044 irreducible k-points. The sums over the Fermi surface are at 300 K, without spin–orbit coupling. The plasma frequency is Drude's, unscreened. All electrons are taken to have one mean free path λ, which isn't calculated. Correlations that make electrons heavier are left out."], "structure": {"cell": {"a": 4.877, "b": 4.878, "c": 9.762}, "sites": [["Mo", "2m", 0, 0.2471, 0], ["Mo", "2n", 0, 0.2513, 0.5], ["Mo", "2s", 0.5, 0, 0.1256], ["Mo", "2s", 0.5, 0, 0.3752], ["Mo", "4x", 0.2492, 0.5, 0.249], ["Ni", "1f", 0.5, 0.5, 0], ["Si", "1h", 0.5, 0.5, 0.5], ["Si", "2q", 0, 0, 0.2496]], "relaxed_in": "r²SCAN", "starting_structure": "a calculated one from the Materials Project"}, "values": {"plasma_frequency_eV": 3.63, "rms_fermi_velocity_1e5_m_per_s": 4.03, "resistivity_times_mean_free_path_1e-16_ohm_m2": 16.2, "lowest_plasma_frequency_eV": 2.6, "highest_plasma_frequency_eV": 4.1, "resistivity_times_mean_free_path_along_best_axis_1e-16_ohm_m2": 12.9, "resistivity_times_mean_free_path_along_worst_axis_1e-16_ohm_m2": 29.2}, "ground_state": {"method": "r²SCAN", "program": "dft", "energy_above_hull_meV_per_atom": 18, "magnetic_order": "none"}, "notes_on_the_results": {"notes": ["The plasma frequency is 4.10 eV along a, 3.99 along b and 2.60 along c, with a root mean square of 3.63. On their own k-mesh, these sums have 0.45 states per eV and atom at the Fermi level.", "The resistivity times λ is 12.9 × 10⁻¹⁶ Ω m² along a, 13.7 along b and 29.2 along c, with a harmonic mean of 16.2."]}, "run_times": {"this_property": ["r²SCAN single point with band energies, 8 runs (16 atoms, 180 k-points): from 12 s (bands at 69 k-points) to 33 s (bands at 320 k-points) on 16 vCPUs (AMD EPYC), summing to 3.2 min.", "BoltzTraP2, band interpolation and Boltzmann transport, 4 runs (16 atoms): from 3 s (10 bands, 69 irreducible k-points) to 9 s (11 bands, 1,044 irreducible k-points) on 4 vCPUs (AMD EPYC), summing to 19 s.", "Together these used 53 vCPU-minutes."]}}